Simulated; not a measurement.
{"molecule": "HfCl3(OCH2CF3)", "what": "The cross section and rate for the ionisation of trichloro(2,2,2-trifluoroethoxo)hafnium by electrons, with its polarisability, in the gas", "formula": "C2H2Cl3F3HfO", "ligands": {"OCH2CF3": "2,2,2-trifluoroethoxo"}, "about": "Each species is calculated as one molecule in vacuum, in its lowest form found. Molecules are chosen to fill series, and some have never been made.", "series": ["The ions of MCl3(OCH2CF3), in the gas", "The ions of HfCl3X, in the gas"], "method": {"structure": "The lowest form found of the neutral, a singlet, from starts that the learned potential OrbMol-v2 proposed. It was relaxed in ωB97X-D3(BJ), in PySCF.", "cross_section": "The binary-encounter-Bethe (BEB) model of Kim and Rudd (Phys. Rev. A 50, 3954), a formula with no fitted constant, on the binding and kinetic energies of Hartree–Fock orbitals from PySCF 2.15.1. Those are in def2-TZVP. The level with the largest share (69%) of the orbital that ωB97X-D3(BJ)'s ion lacks is moved to ωB97M-V's vertical ionisation energy, as is any that lies above that, and the others keep Hartree–Fock's energies, which are often too deep. The rates depend strongly on those levels, so they're rougher than the peak. It's the total over all the ions that a collision gives, but leaves out excitation followed by autoionisation. Orbitals of like energies are listed together. Atoms beyond Ne have that basis uncontracted, and SBKJC core potentials, after Huo and Kim (Chem. Phys. Lett. 319, 576). Ionisation from those cores is left out.", "on_G₀W₀'s_levels": "The same sum, on ωB97X-D3(BJ)'s orbitals in that basis, with their binding energies from PySCF's G₀W₀ (density-fitted, by analytic continuation), and with no level moved. Each estimates a band of the photoelectron spectrum, without spin–orbit coupling, though beyond about 20 eV a real band often breaks up into satellites. Levels that DFT puts deeper than 40 eV only keep DFT's energies, and are marked so. A level's make-up is Löwdin's, in the free atoms' orbitals.", "dipole_and_polarisability": "ωB97M-V without its VV10 term, in PySCF, with all electrons in x2c-TZVPPall and diffuse functions. The polarisability is the electronic part alone, from the dipole in small static fields."}, "checks_against_measurements": ["On 1 measured peak cross section of a transition metal's compound, BEB on Hartree–Fock's levels is off by 0.30 Å² (2.0%), but that is too few to judge. BEB on G₀W₀'s levels is off by 9.7%.", "The rates, and the cross sections away from the peak, aren't checked.", "On 23 measured first photoelectron bands of transition metals' compounds (mostly closed shells), G₀W₀ is off by a mean of 0.25 eV (2.6%) and at most 0.7 eV, which passes the limit of 5% that was set beforehand. Their deeper levels aren't checked.", "On 16 measured polarisabilities (of hydrides, halides, three metallocenes and OsO4), ωB97M-V is off by a mean of 0.31 Å³ (3.6%), which passes the limit of 6% that was set beforehand, as do its trends. It had no case like this one, so this counts as unchecked."], "vertical_ionisation_energy_eV": {"ωB97M-V": 11.67, "PBE0-D3(BJ)": 11.12, "r²SCAN-D4": 10.73, "B2GP-PLYP-D3(BJ)": 11.82}, "Hartree–Fock_orbitals_[binding_eV,kinetic_eV,electrons]": [[12.7, 23.6, 2], [12.9, 27.2, 4, "moved to the ionisation energy"], [13.5, 22.3, 2], [13.6, 26.0, 4], [14.1, 36.5, 2], [14.2, 32.7, 2], [14.5, 35.6, 2], [14.5, 41.2, 2], [14.9, 23.9, 2], [17.3, 67.9, 2], [18.1, 92.4, 2], [18.2, 76.8, 4], [18.8, 67.5, 4], [19.9, 77.7, 4], [22.0, 60.9, 2], [22.8, 73.7, 4], [25.4, 69.1, 2], [28.8, 59.5, 2], [29.5, 15.9, 6], [37.5, 70.7, 2], [44.8, 105.1, 4], [47.4, 43.4, 6], [47.4, 90.5, 2], [83.9, 33.2, 2], [311.1, 436.2, 4], [560.7, 794.3, 2], [717.0, 1013.3, 6]], "BEB_cross_section_Å²": {"12 eV": 0.0637, "15 eV": 1.34, "20 eV": 5.1, "30 eV": 11.2, "50 eV": 17.1, "70 eV": 19.0, "100 eV": 19.2, "200 eV": 16.1, "500 eV": 9.89, "1000 eV": 6.12}, "its_peak": {"eV": 88, "Å²": 19.3}, "BEB_rate_coefficient_for_Maxwellian_electrons_m³_per_s": {"kT = 2 eV": {"value": 1.8e-16, "with_the_methods'_highest_and_lowest_ionisation_energies": [1.8e-16, 2.6e-16]}, "kT = 3 eV": {"value": 2.1e-15, "with_the_methods'_highest_and_lowest_ionisation_energies": [2.1e-15, 2.6e-15]}, "kT = 5 eV": {"value": 1.8e-14, "with_the_methods'_highest_and_lowest_ionisation_energies": [1.7e-14, 2e-14]}, "kT = 10 eV": {"value": 1.1e-13, "with_the_methods'_highest_and_lowest_ionisation_energies": [1.1e-13, 1.2e-13]}}, "on_G₀W₀'s_levels": {"G₀W₀_levels_[binding_eV,kinetic_eV,electrons,make-up]": [[11.9, 23.9, 2, "100% Cl 3p"], [11.9, 34.9, 4, "72% Cl 3p, 20% O 2p"], [12.5, 31.5, 4, "72% Cl 3p"], [12.6, 26.0, 2, "85% Cl 3p"], [13.0, 30.7, 2, "54% Cl 3p"], [13.0, 34.6, 2, "54% Cl 3p"], [13.3, 29.6, 4, "72% Cl 3p"], [13.9, 24.1, 2, "83% Cl 3p"], [15.3, 75.3, 2, "57% F 2p, 25% O 2p"], [15.8, 92.5, 4, "95% F 2p"], [16.1, 87.1, 2, "86% F 2p"], [17.1, 82.2, 4, "90% F 2p"], [17.4, 55.5, 2, "38% O 2p, 24% C 2p"], [17.5, 47.3, 2, "36% C 2p, 27% F 2p"], [19.7, 56.7, 2, "35% F 2p, 32% C 2p"], [20.7, 74.1, 4, "68% F 2p"], [22.9, 73.1, 2, "47% F 2p"], [24.8, 15.9, 6, "89% Cl 3s"], [25.4, 60.7, 2, "31% C 2s, 20% C 2p"], [32.0, 71.1, 2, "60% O 2s"], [38.6, 105.4, 4, "82% F 2s"], [41.4, 89.3, 2, "68% F 2s, 21% C 2s"], [42.9, 43.0, 6, "97% Hf 5p", "DFT's"], [75.1, 33.6, 2, "98% Hf 5s", "DFT's"], [284.7, 435.7, 4, "100% C 1s", "DFT's"], [524.4, 793.8, 2, "100% O 1s", "DFT's"], [675.2, 1012.8, 6, "100% F 1s", "DFT's"]], "BEB_cross_section_Å²": {"12 eV": 0.0181, "15 eV": 2.01, "20 eV": 6.54, "30 eV": 13.6, "50 eV": 20.0, "70 eV": 21.9, "100 eV": 21.9, "200 eV": 18.2, "500 eV": 11.1, "1000 eV": 6.83}, "its_peak": {"eV": 84, "Å²": 22.2}, "BEB_rate_coefficient_for_Maxwellian_electrons_m³_per_s": {"kT = 2 eV": 2.5e-16, "kT = 3 eV": 2.8e-15, "kT = 5 eV": 2.2e-14, "kT = 10 eV": 1.3e-13}, "agreement": "Its first level, at 11.91 eV, is 2% above ωB97M-V's vertical ionisation energy without its spin–orbit shift. Its peak is 15% above that on Hartree–Fock's levels, and its rate at kT = 3 eV is 32% above theirs."}, "in_ωB97M-V": {"dipole_moment_D": 2.5, "mean_polarisability_Å³": 16.5}, "atoms_in_ωB97X-D3(BJ)_Å": "Hf 0.000 0.000 0.000; Cl 0.255 1.147 2.016; Cl 1.703 -1.565 -0.257; Cl -2.080 -1.055 -0.065; F 1.331 0.264 -3.720; C 1.547 1.512 -3.277; F 2.644 1.484 -2.505; F 1.807 2.291 -4.340; C 0.344 2.054 -2.519; O 0.078 1.256 -1.414; H -0.510 2.064 -3.202; H 0.574 3.077 -2.208", "run_times": ["ωB97X-D3(BJ) relaxations of a neutral species, with its vibrations, and its single points in four functionals and with spin–orbit coupling, and its ions at that structure, its Hartree–Fock orbitals and its dipole in small fields, in PySCF (12 atoms): 2,689 s on 16 vCPUs (AMD EPYC).", "ωB97X-D3(BJ) single points of a neutral and its cation, with the neutral's Hartree–Fock orbitals and G0W0 levels, in PySCF (12 atoms): 469 s on 16 vCPUs (Intel Xeon)."]}